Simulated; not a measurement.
{"formula": "VO(SO4)", "space_group": "Pnma", "property": "surface energy and band edges", "of": {"face": "(1 0 0)", "termination": "O (out of O3S), with O at 0.65 Å, V at 1.56 Å, O2S (out of O3S) at 1.82 Å, O at 2.40 Å, O at 3.08 Å and O3S at 3.65 Å beneath it as cut"}, "method": {"name": "r²SCAN+U (U = 1 eV on V) on a slab, with HSE06 for the band edges that are marked so", "program": "dft", "known_error": "Magnets with a gap are untested, and on ten faces of other crystals ionisation energies were on average 0.8 eV too low in r²SCAN and 0.4 eV off in HSE06, and up to 1.7 and 1.1 too low. No slab in those tests had a U."}, "notes": ["The slab was started in the crystal's magnetic order, and no other was tried at the face.", "The band edges are the crystal's own, and leave out the face's states in the gap.", "The moments are sizes, for each element's outermost atoms, however deep those lie. Each is within a sphere whose radius is about 0.4 of its atom's shortest bond, so a change in that bond at the face changes the value by that alone.", "The cut isn't flat, but goes round some atoms.", "The cut breaks 8.8 V–O (2.01 to 2.16 Å) bonds per nm², for the two new faces together.", "The slab is bare and stoichiometric. A learned potential (PET-OMat) chose its cut and starting positions, from which r²SCAN+U relaxed it, with its middle held. A reconstruction may have been missed.", "The remaining notes are on the crystal's structure and ground state.", "r²SCAN+U can choose the wrong magnetic order, or give one to a crystal that really has none.", "A U can give moments to a compound with one d electron that really has none, as it does the metal SrVO₃, and VO₂, whose ions really pair."], "caution": "Some of these results are doubtful; see the notes after them.", "values": {"surface_energy_J_per_m2": 0.59, "ionisation_energy_eV": 8.97, "electron_affinity_eV": 7.17, "ionisation_energy_hse06_eV": 10.35, "electron_affinity_hse06_eV": 6.97, "gap_at_face_eV": 0.97, "filled_surface_states_above_valence_top_eV": 0.83, "tensile_surface_stress_averaged_over_directions_N_per_m": -0.1, "outer_atoms_move_out_from_slab_middle_A": {"O": -0.6}, "moment_within_spheres_of_topmost_atoms_μB": {"V": 0.65}, "their_moment_within_spheres_in_the_crystal_μB": {"V": 0.74}}, "structure": {"cell": {"a": 7.249, "b": 6.299, "c": 7.215}, "sites": [["V", "4c", 0.1624, 0.25, 0.2328], ["S", "4c", 0.3751, 0.25, 0.6283], ["O", "4c", 0.0474, 0.25, 0.9814], ["O", "4c", 0.2113, 0.25, 0.5072], ["O", "4c", 0.3781, 0.25, 0.1785], ["O", "8d", 0.1271, 0.564, 0.2517]], "relaxed_in": "r²SCAN+U (U = 1 eV on V)", "starting_structure": "a measured one from the Crystallography Open Database", "slab": {"atoms": 84, "thickness_A": 21.7, "surface_cell": {"a": 6.3, "b": 7.22, "gamma": 90.0}}}, "ground_state": {"method": "r²SCAN+U", "program": "dft", "energy_above_hull_meV_per_atom": 0, "magnetic_order": "antiferromagnetic"}, "notes_on_the_results": {"notes": ["Relaxing moves O atoms by up to 1.2 Å, so the values are of a face that has rearranged, and may no longer end as it was cut.", "In HSE06 the crystal and the slab may have their open shells in different states, so its band edges are less sure.", "In the slab's middle, the orbitals that have a U started from the crystal's own filling. Near its faces they went on from a thinner slab's, which had started from that too. The free atoms were slightly shaken. Some or all of the outer V ions ended in another filling than the crystal's. The outer ions' other fillings weren't searched, and one may lie lower."]}, "run_times": {"this_property": ["The learned potential PET-OMat, first guess at the structure, which DFT may not use (28 atoms): 13 s on 4 vCPUs (AMD EPYC).", "The learned potential PET-OMat, screening and relaxations of candidate slabs, 4 runs: from 2.1 min (at most 96 atoms, 1 face) to 9.2 min (at most 96 atoms, 7 faces) on 16 vCPUs, summing to 22 min.", "r²SCAN+U relaxation in a fixed cell, 9 runs (spin-polarised): from 47 s (28 atoms, 48 k-points, 6 steps) to 5.1 min (140 atoms, 6 k-points, cell with vacuum, 8 steps) on 16 vCPUs (AMD EPYC), summing to 27 min.", "r²SCAN+U single point (28 atoms, 40 k-points, spin-polarised): 56 s on 4 vCPUs (AMD EPYC).", "r²SCAN+U single point, 11 runs (spin-polarised): from 16 s (28 atoms, 54 k-points) to 4.2 min (140 atoms, 9 k-points, cell with vacuum) on 16 vCPUs (AMD EPYC), summing to 13 min.", "r²SCAN+U single point with band energies, 3 runs (spin-polarised, cell with vacuum): from 3.5 min (84 atoms, 12 k-points, bands at 20 k-points) to 7.5 min (140 atoms, 9 k-points, bands at 17 k-points) on 16 vCPUs (AMD EPYC), summing to 16 min.", "r²SCAN+U single point with band energies (28 atoms, 36 k-points, bands at 1 k-point, spin-polarised): 43 s on 4 vCPUs (AMD EPYC).", "HSE06 single point with band energies (28 atoms, 36 k-points, bands at 2 k-points, spin-polarised): 1.7 min on 16 vCPUs (AMD EPYC).", "HSE06 single point, 2 runs (84 atoms, 4 k-points, spin-polarised, cell with vacuum): 82 to 94 min each on 32 vCPUs (AMD EPYC).", "HSE06 single point (56 atoms, 4 k-points, spin-polarised, cell with vacuum): 40 min on 16 vCPUs (AMD EPYC).", "Together these used 126 vCPU-hours.", "These runs were for 3 cuts of its faces together."]}}